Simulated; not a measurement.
{"formula": "PbMo3(BO3)4", "space_group": "C2", "property": "effective masses", "method": {"name": "r²SCAN+U without spin–orbit coupling or phonons, as the bare bands' conductivity masses, averaged over each edge's carriers at 300 K", "program": "The DFT code and BoltzTraP2 26.3.1"}, "notes": ["A carrier's mass is the harmonic mean over directions.", "The distance to the next band is the least at one k-point, among the states within 0.1 eV of the edge.", "Spin–orbit coupling on its heavy atoms can change the masses markedly.", "The moments are held in their order, which a real crystal may have lost at 300 K. Another order, even of nearly the same energy, can halve or double a heavy mass.", "Values are capped at 50 mₑ. A heavier mass is only rough, and the interpolation's noise can make it far too light.", "These masses can depend strongly on the U, and with the same U two codes differed by a quarter in one of our tests. Real carriers in such a crystal may hop as small polarons, which are left out.", "The remaining notes are on the crystal's structure and ground state.", "The gap in r²SCAN+U may be too narrow, but a U on Mo or W can also open a gap in a crystal that is really a metal.", "r²SCAN+U can choose the wrong magnetic order, or give one to a crystal that really has none.", "With a U, an order of the d orbitals can distort a crystal far more than it really does."], "caution": "Some of these results are doubtful; see the notes after them.", "values": {"electron_mass_mₑ": 3.9, "electron_masses_by_direction_mₑ": {"along a": 1.4, "along b": 14, "normal to the ab plane": "over 50"}, "electron_density_of_states_mass_mₑ": 9.9, "effective_density_of_conduction_states_at_300_K_per_cm3": 7.8e+20, "distance_to_the_next_conduction_band_of_its_spin_eV": 1.1, "hole_mass_mₑ": 11, "hole_masses_by_direction_mₑ": {"at 6° from c": 6.3, "along b": 15, "at 6° from the normal to the bc plane": 19}, "hole_density_of_states_mass_mₑ": 11, "effective_density_of_valence_states_at_300_K_per_cm3": 9.7e+20, "distance_to_the_next_valence_band_of_its_spin_eV": 0.01}, "structure": {"cell": {"a": 7.797, "b": 9.812, "c": 6.327, "beta": 111.86}, "sites": [["Pb", "2a", 0, 0, 0], ["Mo", "2a", 0, 0.4415, 0], ["Mo", "4c", 0.2239, 0.7751, 0.5555], ["B", "2b", 0, 0.0556, 0.5], ["B", "2b", 0, 0.4981, 0.5], ["B", "4c", 0.2202, 0.7208, 0.0613], ["O", "2b", 0, 0.6373, 0.5], ["O", "2b", 0, 0.9143, 0.5], ["O", "4c", 0.0633, 0.4274, 0.3544], ["O", "4c", 0.0816, 0.1208, 0.3721], ["O", "4c", 0.1726, 0.7926, 0.2114], ["O", "4c", 0.1881, 0.5833, 0.0216], ["O", "4c", 0.1992, 0.2909, 0.0731]], "relaxed_in": "r²SCAN+U (U = 2.7 eV on Mo)", "starting_structure": "a calculated one from the Alexandria database"}, "ground_state": {"method": "r²SCAN+U", "program": "dft", "energy_above_hull_meV_per_atom": 53, "magnetic_order": "antiferromagnetic"}, "notes_on_the_results": {"notes": ["Electrons: 1.44 mₑ along a, 14.4 along b and 16000 normal to the ab plane, with a harmonic mean of 3.92. Their density-of-states mass, with all bands and valleys, is 9.90 mₑ. At the edge's own wavevector, the next band of its spin lies 1.17 eV higher. Among the states within 0.1 eV of the edge, that vertical distance falls to about 1.10 eV.", "The magnetic cell is twice as large as the crystal's primitive cell. That folds the bands, so the next band can be the same one, brought from another wavevector.", "The remaining notes are on the crystal's structure and ground state.", "The crystal's relaxation began in space group R32 with 20 atoms in the primitive cell, and didn't keep that symmetry.", "Against the structure on which the magnetic orders were first compared, the lowest one's relaxation shifts atoms by up to 0.10 Å.", "A U works against bonds between atoms of Mo or W, and favours moments in their place. In this crystal, atoms of Mo or W have moments, and their polyhedra share edges or faces. Not all such neighbours really bond. But if these do, their moments, their couplings and the gap may be false, and a form with shorter bonds may be more stable. An oxide may also seem much more stable than it is: of 36 with such moments, the U lowered the energy above the hull in 28, and by over 100 meV per atom in 11."], "on_the_method": {"known_error": "We have no test on magnets or on bands as narrow as its electrons' and holes', whose masses depend strongly on the functional and the U, and whose real carriers often hop as small polarons."}}, "run_times": {"this_property": ["r²SCAN+U single point with band energies, 6 runs (40 atoms, 108 k-points, spin-polarised): from 44 s (bands at 44 k-points) to 10 min (bands at 320 k-points) on 16 vCPUs, summing to 35 min.", "BoltzTraP2, band interpolation and Boltzmann transport (40 atoms, 14 bands, 550 irreducible k-points): 7 s on 4 vCPUs (AMD EPYC).", "Together these used 9.4 vCPU-hours."]}}